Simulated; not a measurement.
{"formula": "HfZr2NiIr2Al3", "space_group": "Amm2", "property": "orbital make-up of the electronic states", "method": {"name": "r²SCAN, with Löwdin's projections of the states", "program": "our DFT code", "known_error": "In our tests on 61 crystals, our DFT code and VASP agreed within 0.05 eV on a centre and 1 point on a share nine times in ten, but another choice of orbitals often changes a share by 10 to 60% of itself, and typically moves a centre by 0.1 eV, or by 0.3 for an early metal's d and 0.7 for a metal's p."}, "notes": ["Our DFT code projects the states on free atoms' orbitals, made orthogonal by Löwdin's method, and our own script averages over energy, so counts and shares are approximate.", "A shell's centre is the mean energy of the middle 80% of its filled states, over all its element's atoms, and its marks are the means around their 10% and 90% points. Its count includes its share of the bonds, so a formally empty shell has one too.", "Energies are from the Fermi level, and states are counted down to −12 eV, or −17 for Hf 5d, Zr 4d and Al 3p. A shell may have gaps between its marks, so its centre is a mean and needn't be a level. Weight in a distant band can pull a mark far out, and the centre too.", "Densities of states are of both spins, and are converged to about 5%, except beside narrow peaks and in dips. Those at the Fermi level are averaged over about 0.1 eV, so beside a steep edge they take in its tail.", "The rest of the states lies in shells that aren't named, such as most elements' outer s, or in no orbital, as between the atoms. Most metals' empty p shells aren't projected on, so their neighbours' counts and shares take in part of that weight.", "These states are calculated without spin–orbit coupling, which would split Hf 5d and Ir 5d."], "structure": {"cell": {"a": 3.451, "b": 12.263, "c": 7.109}, "sites": [["Hf", "2a", 0, 0, 0], ["Zr", "4d", 0, 0.2021, 0.3944], ["Ni", "2a", 0, 0, 0.5981], ["Ir", "4e", 0.5, 0.1654, 0.0959], ["Al", "2b", 0.5, 0, 0.3503], ["Al", "4e", 0.5, 0.1228, 0.7206]], "relaxed_in": "r²SCAN", "starting_structure": "a calculated one from the Open Quantum Materials Database"}, "values": {"filled_shells": {"Hf 5d": {"electrons_per_atom": 3.0, "centre_eV": -2.95, "lower_mark_eV": -5.6, "upper_mark_eV": -0.5}, "Zr 4d": {"electrons_per_atom": 3.0, "centre_eV": -2.77, "lower_mark_eV": -5.4, "upper_mark_eV": -0.5}, "Ni 3d": {"electrons_per_atom": 8.9, "centre_eV": -2.32, "lower_mark_eV": -3.4, "upper_mark_eV": -1.2}, "Ir 5d": {"electrons_per_atom": 8.0, "centre_eV": -3.32, "lower_mark_eV": -4.7, "upper_mark_eV": -1.6}, "Al 3p": {"electrons_per_atom": 2.4, "centre_eV": -3.22, "lower_mark_eV": -6.5, "upper_mark_eV": -0.6}}, "states_at_the_fermi_level_per_eV_per_atom": 0.42, "mean_states_per_eV_per_atom_in_ranges_from_the_fermi_level": {"−1.5 to 0 eV": 0.59, "−0.3 to 0 eV": 0.39, "0 to 0.3 eV": 0.45, "0 to 1.5 eV": 0.5}, "shares_at_the_fermi_level_percent": {"Zr 4d": 26, "Al 3p": 24, "Ir 5d": 21, "Hf 5d": 11, "Ni 3d": 8, "the rest": 11}, "states_at_the_fermi_level_per_eV_per_atom_of_its_element": {"Hf 5d": 0.42, "Zr 4d": 0.48, "Ni 3d": 0.29, "Ir 5d": 0.39, "Al 3p": 0.3}}, "ground_state": {"method": "r²SCAN", "program": "our DFT code", "energy_above_hull_meV_per_atom": 18, "magnetic_order": "none"}, "notes_on_the_results": {"notes": ["Within 1.5 eV of the Fermi level the density of states, per eV and atom and averaged over about 0.1 eV, is highest (0.87) at the upper end of that range. Within 1.5 eV of the Fermi level it is lowest (0.19) at +0.45 eV."]}, "run_times": {"this_property": ["Our DFT code, r²SCAN single point with density of states (9 atoms, 360 k-points, 2,299-point k-mesh for the density of states): 41 s on 16 vCPUs (AMD EPYC)."]}}